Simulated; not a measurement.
{"formula": "AgHg2Br6", "space_group": "C2/c", "property": "relaxed structure and formation energy", "method": {"name": "r²SCAN+rVV10", "program": "dft", "known_error": "On crystals of molecules or chains in our tests, it missed measured formation enthalpies by 0.07 eV per atom and volumes by 3% on average. Its competing phases and elements may have used any of our builds. Put on one zero, their energies agreed within 0.13 meV per atom in nine of ten, but about one magnetic run in fifty ended in another state."}, "notes": ["DFT took every step of the relaxation. No distortion of lower symmetry was looked for, except any that an order of spins or orbitals brings, so the crystal may be unstable against one.", "The values with spin–orbit coupling rest on a further run, with no atom moved and the spins started along c. All the others leave it out.", "The hull is built from a list of measured and predicted phases of these elements, in the same method. Most of those were relaxed by a learned potential and then loosely by DFT, which in a few left the potential's cell as it was.", "In our tests the cohesive energies of 22 transition metals missed by 0.4 eV per atom on average, and a compound carries its elements' errors in proportion.", "A label such as Br1 counts that element's sites, in the structure's order.", "The formation energy is relative to fcc Ag, solid Hg and solid Br₂.", "Our list of phases has no other structure of this formula, so none was compared.", "Its gap is called direct or indirect in the zone of the magnetic cell, which is twice as large as the crystal's primitive cell and folds its bands.", "r²SCAN+rVV10 can choose the wrong magnetic order, or give one to a crystal that really has none."], "caution": "Some of these results are doubtful; see the notes after them.", "structure": {"cell": {"a": 13.872, "b": 10.52, "c": 7.981, "beta": 111.22}, "sites": [["Ag", "4e", 0, 0.0282, 0.25], ["Hg", "8f", 0.2446, 0.4312, 0.8485], ["Br", "8f", 0.1144, 0.5111, 0.967], ["Br", "8f", 0.1226, 0.1406, 0.7044], ["Br", "8f", 0.1254, 0.2053, 0.2227]], "relaxed_in": "r²SCAN+rVV10", "before_relaxation": {"source": "a calculated one from the Alexandria database", "space_group": "C2/c", "cell": {"a": 14.143, "b": 11.25, "c": 8.604, "beta": 105.36}, "sites": [["Ag", "4e", 0, 0.0052, 0.25], ["Hg", "8f", 0.2297, 0.496, 0.7508], ["Br", "8f", 0.1129, 0.4962, 0.9393], ["Br", "8f", 0.1272, 0.1599, 0.7327], ["Br", "8f", 0.1293, 0.1691, 0.2379]]}}, "values": {"formation_energy_eV_per_atom": -0.412, "energy_above_hull_meV_per_atom": 52, "cohesive_energy_eV_per_atom": 1.92, "band_gap_eV": 0.37, "gap_is_direct": false, "least_direct_gap_eV": 0.4, "density_g_per_cm3": 6.05, "volume_Å3_per_atom": 30.16, "magnetic_order": "antiferromagnetic", "kind_of_order_is_decided_in_this_method": true, "net_moment_μB_per_formula_unit": 0.0, "formation_energy_with_spin_orbit_eV_per_atom": -0.409, "band_gap_with_spin_orbit_eV": 0.36, "dimensions_of_bonding": 1, "is_polar": false, "nearest_neighbours_Å": {"Hg–Br": 2.47, "Ag–Br": 2.57}, "neighbours": {"Ag": "4 Br (2 at 2.57 and 2 at 2.61 Å) [AgBr₄ square]", "Hg": "4 Br (2 at 2.47 to 2.53 and 2 at 2.99 to 3.00 Å, the nearest two 164° apart) [HgBr₄, with angles of 82 to 164°; 2 more Br at 3.46 to 3.48 Å]", "Br1": "2 Hg at 2.47 and 2.99 Å (102° apart)", "Br2": "1 Ag at 2.57 Å and 1 Hg at 3.00 Å (Ag–Br–Hg 89°)", "Br3": "1 Hg at 2.53 Å and 1 Ag at 2.61 Å (Hg–Br–Ag 99°)"}, "shortest_distances_of_other_pairs_Å": {"Ag–Hg": 3.92}, "lowest_mixture_of_other_formulas": [{"formula": "HgBr2", "space_group": "Cmc2_1", "share_of_atoms": 0.667, "formation_energy_eV_per_atom": -0.542, "structure_is_from": "the Materials Project"}, {"formula": "Ag3Br4", "space_group": "C2/m", "share_of_atoms": 0.259, "formation_energy_eV_per_atom": -0.397, "structure_is_by_analogy": true}, {"formula": "Br2", "share_of_atoms": 0.074}], "energy_above_that_mixture_meV_per_atom": 52}, "notes_on_the_results": {"notes": ["The crystal's relaxation moved far from the starting structure.", "Through its 4 Br, Ag shares edges with 2 Hg. Through its 4 Br, Hg shares an edge with 1 Ag, and corners with 2 Hg (Hg–Br–Hg 102°).", "The strongest bonds, judged by their lengths, form chains, and the shortest contact between those is Br–Br at 3.41 Å.", "Spin–orbit coupling changes the gap by at most a third, and on average narrows the direct gaps by under a third of the least one, so the bands are taken not to be inverted by it. Its band edges weren't searched for again with spin–orbit coupling, so its gap with that may be too wide.", "In r²SCAN+rVV10, a gap as narrow as this crystal's is often half the real one, or less."]}, "run_times": {"relaxation_and_ground_state": ["The learned potential PET-MAD, first guess at the structure, which DFT may not use (18 atoms): 14 s on 4 vCPUs (AMD EPYC).", "r²SCAN+rVV10 single point, 35 runs: from 11 s (18 atoms, 36 k-points, spin-polarised, light settings) to 76 s (36 atoms, 24 k-points, spin-polarised, light settings) on 16 vCPUs (Intel Xeon), summing to 17 min.", "r²SCAN+rVV10 relaxation, 9 runs (spin-polarised): from 29 s (18 atoms, 75 k-points, 2 steps) to 3.0 min (18 atoms, 75 k-points, 12 steps) on 16 vCPUs (Intel Xeon), summing to 11 min.", "r²SCAN+rVV10 single point with band energies, 5 runs (36 atoms, spin-polarised): from 37 s (12 k-points, bands at 13 k-points) to 3.1 min (36 k-points, bands at 34 k-points) on 16 vCPUs (Intel Xeon), summing to 8.0 min.", "r²SCAN+rVV10+SOC single point with band energies (36 atoms, 12 k-points, bands at 13 k-points): 3.9 min on 16 vCPUs (Intel Xeon).", "Together these used 11 vCPU-hours."]}}